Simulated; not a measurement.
{"formula": "LuScCoSi2", "space_group": "C2/m", "property": "relaxed structure and formation energy", "method": {"name": "r²SCAN", "program": "dft", "known_error": "On magnetic metals in our tests, it missed measured formation enthalpies by 0.08 eV per atom and volumes by 2% on average. Its competing phases and elements may have used any of our builds. Put on one zero, their energies agreed within 0.13 meV per atom in nine of ten, but about one magnetic run in fifty ended in another state."}, "notes": ["A learned potential took the relaxation's first steps, and DFT finished it. No distortion of lower symmetry was looked for, except any that an order of spins or orbitals brings, so the crystal may be unstable against one.", "The hull is built from a list of measured and predicted phases of these elements, in the same method. Most of those were relaxed by a learned potential and then loosely by DFT, which in a few left the potential's cell as it was.", "In our tests the cohesive energies of 22 transition metals missed by 0.4 eV per atom on average, and a compound carries its elements' errors in proportion.", "The states at the Fermi level are averaged over about 0.1 eV.", "A label such as Si1 counts that element's sites, in the structure's order.", "Our list of phases has no other structure of this formula, so none was compared.", "r²SCAN puts the magnetic metals Cr, Fe and Co too low in energy beside many of their compounds, so one that has been made can seem unstable, most of all where that element is among its competing phases. In our tests, the formation energies of CoSb, Co₂P, Zr₂Co, HfCo₂, FeGe, FeSi and Cr₃Si lay about 0.1 to 0.2 eV per atom above measured ones, but those of Pt's alloys with Cr or Fe (CrPt₃, FePt, FePt₃ and Fe₃Pt) lay about as far below.", "r²SCAN can give a metal moments that are too large, or that the real one lacks, and can choose the wrong order."], "caution": "Some of these results are doubtful; see the notes after them.", "values": {"formation_energy_eV_per_atom": -0.794, "energy_above_hull_meV_per_atom": 16, "cohesive_energy_eV_per_atom": 5.28, "band_gap_eV": 0.0, "states_at_fermi_level_per_eV_per_atom": 0.45, "unenhanced_sommerfeld_coefficient_mJ_per_K2_per_mol_of_atoms": 1.07, "density_g_per_cm3": 6.66, "volume_Å3_per_atom": 16.7, "magnetic_order": "ferrimagnetic", "kind_of_order_is_decided_in_this_method": false, "net_moment_μB_per_formula_unit": 0.46, "dimensions_of_bonding": 3, "is_polar": false, "nearest_neighbours_Å": {"Co–Si": 2.28, "Sc–Si": 2.74, "Lu–Si": 2.78}, "neighbours": {"Lu": "6 Si at 2.78 to 2.96 Å, 2 Co at 3.14 Å, 3 Lu (1 at 3.31 and 2 at 3.45 Å) and 4 Sc (1 at 3.45, 2 at 3.46 and 1 at 3.65 Å)", "Sc": "7 Si at 2.74 to 3.18 Å, 4 Co (1 at 2.79, 2 at 2.89 and 1 at 2.98 Å), 1 Sc at 3.26 Å and 4 Lu (1 at 3.45, 2 at 3.46 and 1 at 3.65 Å)", "Co": "4 Si (2 at 2.28, 1 at 2.32 and 1 at 2.40 Å), 4 Sc (1 at 2.79, 2 at 2.89 and 1 at 2.98 Å), 2 Co at 2.95 Å and 2 Lu at 3.14 Å", "Si1": "3 Co (2 at 2.28 and 1 at 2.32 Å), 1 Si at 2.53 Å, 1 Lu at 2.78 Å and 4 Sc (2 at 2.81 and 2 at 2.93 Å)", "Si2": "1 Co at 2.40 Å, 1 Si at 2.53 Å, 2 Sc at 2.74 Å and 5 Lu (2 at 2.87, 2 at 2.90 and 1 at 2.96 Å)"}, "lowest_mixture_of_other_formulas": [{"formula": "ScCoSi", "space_group": "Pnma", "share_of_atoms": 0.6, "formation_energy_eV_per_atom": -0.785, "structure_is_from": "the Materials Project"}, {"formula": "LuSi", "space_group": "Cmcm", "share_of_atoms": 0.4, "formation_energy_eV_per_atom": -0.848, "structure_is_from": "the Materials Project"}], "energy_above_that_mixture_meV_per_atom": 16}, "structure": {"cell": {"a": 10.003, "b": 3.987, "c": 9.547, "beta": 118.71}, "sites": [["Lu", "4i", 0.1882, 0, 0.105], ["Sc", "4i", 0.0027, 0, 0.3304], ["Co", "4i", 0.2709, 0, 0.623], ["Si", "4i", 0.3562, 0, 0.4363], ["Si", "4i", 0.4944, 0, 0.1297]], "relaxed_in": "r²SCAN", "before_relaxation": {"source": "a calculated one from the Open Quantum Materials Database", "space_group": "C2/m", "cell": {"a": 10.041, "b": 3.989, "c": 9.541, "beta": 118.39}, "sites": [["Lu", "4i", 0.1882, 0, 0.1085], ["Sc", "4i", 0.0019, 0, 0.3304], ["Co", "4i", 0.2707, 0, 0.6247], ["Si", "4i", 0.3585, 0, 0.4377], ["Si", "4i", 0.4919, 0, 0.1301]]}}, "notes_on_the_results": {"notes": ["The formation energy is relative to hcp Lu (ferromagnetic in r²SCAN, unlike the real metal; the moments lower that metal by about 25 meV per Lu atom), hcp Sc (ferromagnetic in r²SCAN, unlike the real metal; the moments lower that metal by about 40 meV per Sc atom), ferromagnetic fcc Co (lower in r²SCAN than its usual form) and diamond Si.", "The relaxed crystal is itself among the listed phases, one from OQMD.", "The magnetic order is undecided, since the lowest states are too close to rank with confidence."]}, "run_times": {"relaxation_and_ground_state": ["The learned potential PET-OMat, first guess at the structure, which DFT may not use (10 atoms): 12 s on 4 vCPUs (AMD EPYC).", "r²SCAN single point, 2 runs (10 atoms): 15 s (225 k-points, light settings) and 20 s (72 k-points, spin-polarised) on 4 vCPUs (Intel Xeon).", "r²SCAN single point, 17 runs (spin-polarised): from 7 s (10 atoms, 240 k-points, light settings) to 97 s (20 atoms, 320 k-points) on 16 vCPUs, summing to 11 min.", "r²SCAN relaxation, 3 runs (spin-polarised): from 48 s (20 atoms, 120 k-points, 6 steps) to 57 s (10 atoms, 240 k-points, 6 steps) on 16 vCPUs (Intel Xeon), summing to 2.7 min.", "r²SCAN single point, 4 runs (spin-polarised, light settings): from 74 s to 16 min (both of those: 20 atoms, 120 k-points) on 16 vCPUs, summing to 22 min.", "r²SCAN single point with band energies (20 atoms, 320 k-points, bands at 180 k-points, spin-polarised): 2.6 min on 16 vCPUs (Intel Xeon).", "Together these used 11 vCPU-hours."]}}